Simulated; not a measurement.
{"formula": "Co2Ni4Cu", "space_group": "R-3m", "property": "electric field gradients and quadrupole couplings", "method": {"name": "r²SCAN", "program": "dft", "known_error": "In our tests on 74 crystals, none a known magnet or with a U, 83 quadrupole couplings lay typically 10% from the measured ones, but small ones can be far off, and in four salts with nearly degenerate d orbitals Fe's Mössbauer splittings were mostly 1.6 to 3 times too large."}, "notes": ["The gradients are those of the magnetic state, whose order, uneven filling of the orbitals or slight distortion can give a site a gradient or an asymmetry that the structure's symmetry forbids.", "The remaining notes are on the crystal's structure and ground state.", "r²SCAN puts the magnetic metals Cr, Fe and Co too low in energy beside many of their compounds, so one that has been made can seem unstable, most of all where that element is among its competing phases.", "r²SCAN can give a metal moments that are too large, or that the real one lacks, and can choose the wrong order."], "caution": "Some of these results are doubtful; see the notes after them.", "values": {"sites": null}, "structure": {"cell": {"a": 2.463, "c": 42.763}, "sites": [["Co", "6c", 0, 0, 0.4289], ["Ni", "6c", 0, 0, 0.1429], ["Ni", "6c", 0, 0, 0.2846], ["Cu", "3a", 0, 0, 0]], "relaxed_in": "r²SCAN", "starting_structure": "a calculated one from the Alexandria database"}, "ground_state": {"method": "r²SCAN", "program": "dft", "energy_above_hull_meV_per_atom": 31, "magnetic_order": "ferromagnetic", "kind_of_order_is_decided_in_this_method": false}, "notes_on_the_results": {"notes": ["The gradients are for atoms at rest. Vzz is the tensor's principal value of largest size, in 10²¹ V/m², and η its asymmetry. C_Q is the size of eQVzz/h, for ⁶³Cu, which has spin 3/2 and Q = −220 mb (Stone, IAEA, INDC(NDS)-0833, 2021). A site's number counts its element's sites in the structure's order. None is given as a value, since a gradient at Cu didn't settle.", "The gradient at Cu didn't settle, since its Vzz of about −0.11 changes by 0.05 on a coarser mesh of k-points.", "Vzz at other sites: Co +3.04, Ni1 +0.47, Ni2 −0.07.", "At another element's site that isn't called unsure, a coarser mesh of k-points may change the gradient by up to a quarter, or by 0.04 × 10²¹ V/m² where it is small.", "The remaining notes are on the crystal's structure and ground state.", "The magnetic order is undecided, since the lowest states are too close to rank with confidence."]}, "run_times": {"this_property": ["r²SCAN single point with electric field gradients, 2 runs (7 atoms, spin-polarised): 53 s (2,704 k-points) and 95 s (6,125 k-points) on 16 vCPUs (AMD EPYC)."]}}